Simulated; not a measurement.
{"formula": "Zr5Ni4Al", "space_group": "P4/m", "property": "phonon spectrum", "method": {"name": "harmonic phonons by finite displacements in r²SCAN", "program": "The DFT code for the forces and phonopy 4.13 for the interpolation, with our own scripts for the force constants and sums", "known_error": "In our tests on crystals that r²SCAN makes metals without moments, the entropy at 298 K was typically 2% from the measured one and at worst 13% too low (13 crystals), the highest optical frequency at Γ, without any longitudinal shift, typically 4% and at worst 14% (14), and the zone's boundary wasn't tested."}, "notes": ["The force constants are from frozen waves at 7 distinct wavevectors, on a superlattice that is at least 13 Å across. The softest waves were calculated again with more k-points.", "The electrons are smeared by 0.15 eV, which weakens any anomaly that comes from the Fermi surface.", "The sums over the modes are given whether or not the crystal survives to each temperature, and leave out anharmonicity, thermal expansion and the electrons' part.", "The k-points can move a metal's low modes far: in our tests a denser mesh raised one by half in one metal, and made a large imaginary one real in another.", "An instability that the Fermi surface causes between the calculated wavevectors could be missed, as could a weak one to a uniform strain.", "The Debye temperature is that of a Debye spectrum with the same mean frequency, and can lie far from the usual one, which rests on the sound waves.", "The dispersion's lines are in the reciprocal axes of the conventional cell, and run from Γ up to the wave that doubles the primitive cell. A point with * is interpolated, which is least sure for the lowest branches, and can make a real mode imaginary."], "caution": "The crystal's structure or ground state is in some doubt; see the notes after the results.", "structure": {"cell": {"a": 7.166, "c": 3.311}, "sites": [["Zr", "1a", 0, 0, 0], ["Zr", "4k", 0.1878, 0.3525, 0.5], ["Ni", "4j", 0.1224, 0.632, 0], ["Al", "1c", 0.5, 0.5, 0]], "relaxed_in": "r²SCAN", "starting_structure": "a calculated one from the Materials Project"}, "values": {"has_imaginary_modes": false, "highest_frequency_cm-1": 301, "optical_frequencies_at_gamma_cm-1": [87, 101, 101, 114, 117, 123, 123, 133, 154, 154, 159, 161, 167, 171, 171, 172, 178, 178, 182, 186, 186, 206, 217, 231, 263, 287, 287], "frequencies_at_zone_boundary_cm-1": {"A": [25, 64, 64, 65, 110, 110, 126, 141, 147, 148, 150, 150, 152, 154, 154, 154, 157, 162, 184, 184, 189, 197, 197, 197, 208, 212, 212, 277, 300, 300], "Z": [25, 77, 77, 92, 111, 111, 137, 137, 141, 141, 143, 145, 152, 152, 155, 161, 164, 170, 182, 184, 184, 193, 193, 205, 208, 212, 220, 276, 299, 299], "R": [25, 58, 74, 97, 108, 113, 117, 133, 140, 143, 143, 145, 152, 157, 161, 163, 165, 166, 179, 181, 186, 190, 197, 199, 214, 215, 216, 276, 300, 301], "M": [59, 64, 64, 66, 85, 89, 94, 94, 135, 135, 144, 149, 157, 163, 163, 164, 168, 171, 171, 175, 182, 183, 183, 193, 204, 225, 225, 263, 286, 286], "X": [59, 64, 64, 64, 94, 103, 106, 112, 114, 126, 130, 139, 149, 153, 155, 166, 168, 174, 175, 177, 183, 184, 187, 198, 203, 222, 222, 263, 287, 290]}, "dispersion_cm-1": {"(ζ, 0, 0)": {"ζ = 0": [0, 0, 0, 87, 101, 101, 114, 117, 123, 123, 133, 154, 154, 159, 161, 167, 171, 171, 172, 178, 178, 182, 186, 186, 206, 217, 231, 263, 287, 287], "ζ = 1/4*": [33, 33, 58, 81, 88, 99, 111, 112, 124, 125, 139, 143, 151, 155, 162, 165, 168, 175, 177, 178, 181, 182, 183, 191, 206, 218, 229, 263, 287, 288], "ζ = 1/2": [59, 64, 64, 64, 94, 103, 106, 112, 114, 126, 130, 139, 149, 153, 155, 166, 168, 174, 175, 177, 183, 184, 187, 198, 203, 222, 222, 263, 287, 290]}, "(ζ, ζ, 0)": {"ζ = 0": [0, 0, 0, 87, 101, 101, 114, 117, 123, 123, 133, 154, 154, 159, 161, 167, 171, 171, 172, 178, 178, 182, 186, 186, 206, 217, 231, 263, 287, 287], "ζ = 1/4*": [33, 46, 75, 79, 87, 97, 105, 105, 118, 130, 139, 144, 152, 155, 163, 165, 167, 170, 178, 181, 181, 184, 187, 190, 201, 220, 228, 263, 287, 288], "ζ = 1/2": [59, 64, 64, 66, 85, 89, 94, 94, 135, 135, 144, 149, 157, 163, 163, 164, 168, 171, 171, 175, 182, 183, 183, 193, 204, 225, 225, 263, 286, 286]}, "(0, 0, ζ)": {"ζ = 0": [0, 0, 0, 87, 101, 101, 114, 117, 123, 123, 133, 154, 154, 159, 161, 167, 171, 171, 172, 178, 178, 182, 186, 186, 206, 217, 231, 263, 287, 287], "ζ = 1/4*": [63, 63, 96, 104, 104, 105, 113, 126, 126, 130, 145, 153, 154, 154, 155, 161, 161, 172, 172, 173, 175, 197, 197, 197, 206, 215, 225, 269, 292, 292], "ζ = 1/2": [25, 77, 77, 92, 111, 111, 137, 137, 141, 141, 143, 145, 152, 152, 155, 161, 164, 170, 182, 184, 184, 193, 193, 205, 208, 212, 220, 276, 299, 299]}}, "density_of_states": {"bin_width_cm-1": 20, "percent_of_modes": [0, 1, 3, 6, 6, 9, 9, 16, 16, 15, 8, 3, 0, 3, 6, 0]}, "mean_frequency_cm-1": 162, "mean_frequency_by_element_cm-1": {"Zr": 147, "Ni": 156, "Al": 260}, "debye_temperature_of_the_mean_frequency_K": 310, "widest_gap_cm-1": 32, "branch_groups": [{"branches": 27, "range_cm-1": [0, 231], "kinetic_energy_percent": {"Zr": 54, "Ni": 44}}, {"branches": 1, "range_cm-1": [263, 277], "kinetic_energy_percent": {"Al": 82, "Zr": 18}}, {"branches": 2, "range_cm-1": [286, 301], "kinetic_energy_percent": {"Al": 84, "Zr": 16}}], "zero_point_energy_meV_per_atom": 30.1, "vibrational_free_energy_meV_per_atom": {"50 K": 30, "100 K": 26, "200 K": 7, "298 K": -23, "600 K": -158, "1000 K": -397}, "vibrational_entropy_J_per_K_mol_atoms": {"50 K": 3.1, "100 K": 11.1, "200 K": 24.7, "298 K": 33.8, "600 K": 50.7, "1000 K": 63.4}, "isochoric_heat_capacity_J_per_K_mol_atoms": {"50 K": 7.0, "100 K": 16.2, "200 K": 22.1, "298 K": 23.6, "600 K": 24.6, "1000 K": 24.8}, "isochoric_specific_heat_at_298_K_J_per_g_K": 0.328, "mean_on_site_force_constant_N_per_m": {"Zr": 130, "Ni": 91, "Al": 113}, "rms_displacement_along_one_axis_at_298_K_Å": {"Zr": 0.082, "Ni": 0.096, "Al": 0.088}, "rms_displacement_along_one_axis_at_0_K_Å": {"Zr": 0.039, "Ni": 0.046, "Al": 0.052}, "rms_displacement_by_axis_at_298_K_Å": {"Zr": {"c": 0.074, "perpendicular to c": 0.086}, "Ni": {"c": 0.116, "perpendicular to c": 0.084}, "Al": {"c": 0.096, "perpendicular to c": 0.083}}}, "ground_state": {"method": "r²SCAN", "program": "dft", "energy_above_hull_meV_per_atom": 15, "magnetic_order": "none"}, "notes_on_the_results": {"notes": ["The zone's boundary is listed only where a wave doubles the cell. The softest mode there has 52% of its kinetic energy on Ni and 48% on Zr. Ni moves furthest.", "The remaining notes are on the crystal's structure and ground state.", "Learned potentials relaxed some other structures of this formula and put them higher, and DFT didn't calculate them, so one may still be lower."]}, "run_times": {"this_property": ["r²SCAN single point (10 atoms, 512 k-points): 46 s on 4 vCPUs (Intel Xeon).", "r²SCAN single point, 80 runs: from 26 s (10 atoms, 512 k-points) to 12 min (20 atoms, 768 k-points) on 16 vCPUs, summing to 3.4 h.", "phonopy, phonon spectrum and thermal properties from given force constants (10 atoms): 2 s on 4 vCPUs (Intel Xeon).", "phonopy, phonon density of states from given force constants (10 atoms): 1 s on 4 vCPUs (Intel Xeon).", "phonopy, phonon dispersion from given force constants (10 atoms): 1 s on 4 vCPUs (Intel Xeon).", "Together these used 54 vCPU-hours."]}}